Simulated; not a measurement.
{"formula": "Ta14AuS2", "space_group": "R-3", "property": "surface energy and work function", "of": {"face": "(0 1 -1 2)", "terminations": ["Ta, with Ta at 0.21 Å beneath it as cut", "S, with Ta at 0.10 Å beneath it as cut"]}, "method": {"name": "r²SCAN on a slab", "program": "dft", "known_error": "In our r²SCAN tests, work functions were 0.2 eV too low on average and up to 0.7 (37 faces of 16 crystals), and five elements' mean surface energies within 21% of measurement; compounds' are untested."}, "notes": ["The surface stress is rough: in our test on one face of a metal, it went from 0.8 to 1.9 N/m with the mesh and the thickness.", "The cut breaks 46.7 Ta–Ta (2.62 to 3.48 Å), 14.4 Ta–S (2.46 to 2.99 Å) and 1.8 Ta–Au (2.98 Å) bonds per nm², for the two new faces together.", "The slab's two sides differ, so its energy and stress are their means, and any pair of numbers is in the order of the terminations.", "The slab is bare and stoichiometric. A learned potential (PET-OMat) chose its cut and starting positions, from which r²SCAN relaxed it, with its middle held. A reconstruction may have been missed, and no other thickness was tried.", "The values leave out spin–orbit coupling."], "values": {"mean_surface_energy_J_per_m2": 2.63, "work_function_eV": [3.95, 3.75], "mean_tensile_surface_stress_averaged_over_directions_N_per_m": 2.9, "outer_atoms_move_out_from_slab_middle_A": [{"Ta": -0.28}, {"S": -0.13}]}, "structure": {"cell": {"a": 7.437, "c": 18.39}, "sites": [["Ta", "6c", 0, 0, 0.4198], ["Ta", "18f", 0.0057, 0.2598, 0.7046], ["Ta", "18f", 0.0337, 0.7639, 0.1249], ["Au", "3a", 0, 0, 0], ["S", "6c", 0, 0, 0.2111]], "relaxed_in": "r²SCAN", "starting_structure": "a calculated one from the Materials Cloud three-dimensional crystals database, as copied in the data set Massive Atomic Diversity", "slab": {"atoms": 34, "thickness_A": 10.6, "surface_cell": {"a": 7.44, "b": 7.48, "gamma": 90.0}}}, "ground_state": {"method": "r²SCAN", "program": "dft", "energy_above_hull_meV_per_atom": 3, "magnetic_order": "none"}, "notes_on_the_results": {"notes": ["Another cut of this face gives 2.56 J/m², as the mean of its two sides."]}, "run_times": {"this_property": ["The learned potential PET-OMat, first guess at the structure, which DFT may not use (17 atoms): 12 s on 4 vCPUs (AMD EPYC).", "The learned potential PET-OMat, screening and relaxations of candidate slabs, 5 runs: from 58 s (at most 112 atoms, 1 face) to 4.5 min (at most 112 atoms, 15 faces) on 16 vCPUs (AMD EPYC), summing to 10 min.", "r²SCAN relaxation in a fixed cell, 6 runs (cell with vacuum): from 40 s (34 atoms, 25 k-points, 5 steps) to 5.2 min (68 atoms, 15 k-points, 8 steps) on 16 vCPUs (Intel Xeon), summing to 14 min.", "r²SCAN single point, 10 runs: from 32 s (34 atoms, 64 k-points, cell with vacuum) to 4.4 min (68 atoms, 40 k-points, cell with vacuum) on 16 vCPUs, summing to 21 min.", "Together these used 12 vCPU-hours.", "These runs were for 6 cuts of its faces together."]}}